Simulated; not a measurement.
{"formula": "Ba3Bi2O6", "space_group": "I4/mmm", "property": "refractive index and optical absorption", "method": {"name": "r²SCAN by independent particles, moved to HSE06's gap, without excitons, local fields, phonons or spin–orbit coupling", "program": "dft", "known_error": "In our tests on 54 crystals with direct gaps over 1.2 eV, it missed the refractive index measured below the gap by 3% on average, while Abbe numbers were about a quarter too high, and absorption near the edge was often only half the measured."}, "notes": ["If p, d or f levels of Bi form a band edge, spin–orbit coupling mixes them, which can brighten a weak or forbidden transition, though not one that parity forbids.", "The onsets share the error of HSE06's gap. In our tests on 150 semiconductors to which it gave 1 to 4 eV, HSE06 missed the measured gap by 0.3 eV on average, and was up to about 1 eV too narrow in ionic ones.", "Coordinates of k are in the reciprocal axes of the conventional cell."], "caution": "Some of these results are doubtful; see the notes after them.", "values": {"refractive_index_at_long_wavelengths": 2.35, "electronic_permittivity": 5.5, "refractive_index_at_589_nm": 2.51, "refractive_index_at_589_nm_by_polarisation": {"across c": 2.6, "along c": 2.32}, "birefringence_at_long_wavelengths": 0.115, "birefringence_at_589_nm": 0.287, "abbe_number": null, "onset_of_direct_absorption_at_1_per_μm_eV": 1.7, "onset_above_band_gap_eV": 0.61, "onset_of_direct_absorption_at_10_per_μm_eV": 2.91, "direct_absorption_at_589_nm_per_μm": 4.3, "efficiency_of_an_ideal_solar_cell_0.5_μm_thick_by_direct_absorption_percent": 16.2}, "structure": {"cell": {"a": 4.569, "c": 20.377}, "sites": [["Ba", "2a", 0, 0, 0], ["Ba", "4e", 0, 0, 0.1808], ["Bi", "4e", 0, 0, 0.4067], ["O", "4e", 0, 0, 0.3041], ["O", "8g", 0, 0.5, 0.0927]], "relaxed_in": "r²SCAN", "starting_structure": "a calculated one, made by putting other elements into a structure from the Materials Project or the Crystallography Open Database and relaxing it with the learned potential PET-OMat"}, "ground_state": {"method": "r²SCAN", "program": "dft", "energy_above_hull_meV_per_atom": 42, "magnetic_order": "none"}, "notes_on_the_results": {"notes": ["Every transition is moved up by 0.39 eV, which makes the least direct gap 1.67 eV, as in HSE06. The band gap in HSE06 is 1.09 eV, and without phonons nothing is absorbed between the two.", "The transition across r²SCAN's least direct gap, at a point near k = (0.45, 0.45, 0), is weak: its Kane energy 2|p|²/m is 0.20 eV, as a mean over polarisations (0.00 across c and 0.61 along c). The first transition at that point whose mean Kane energy is 1 eV or more lies 0.42 eV higher.", "The polarisations' onsets lie close together: their spread, from where one reaches 1 per μm to where all do, is 0.06 eV.", "Up to 9 eV, the mean ε₂, smoothed, has peaks of 3.7 at 3.0 eV, 5.0 at 4.0 eV and 5.0 at 6.4 eV.", "Light of 589 nm lies above the direct gap, so the index there is the real part of a complex one, which we haven't tested and which can change fast with the wavelength. The mean index rises by 0.0380 from 656 to 486 nm, for an Abbe number of 39.8, which doesn't count, since the crystal absorbs at or near those wavelengths.", "Sunlight (AM1.5G) offers 44.4 mA/cm² above the band gap of 1.09 eV, of which a film 500 nm thick on a mirror, with no reflection at its front, absorbs 22.4 by direct transitions. With only the radiative loss of a perfect absorber with that gap, a film's efficiency would be 16.2%. With so indirect a gap a real film also absorbs with a phonon's help, as silicon does, and could be far more efficient.", "Spin–orbit coupling, which is left out, narrows the least direct gap by 0.37 eV, and may move the onsets by as much. The absorption at 589 nm could then be much stronger. A solar cell's efficiency could be far from this one.", "The remaining notes are on the crystal's structure and ground state.", "The crystal lies 42 meV per atom above another structure of this formula, one built by analogy with a form of Ba₃Sb₂O₆, in space group P-1.", "At its size, the gap in r²SCAN is typically 20 to 40% too narrow, by our tests, and can be under half the real one."]}, "run_times": {"this_property": ["HSE06 single point with band energies (11 atoms, 72 k-points, bands at 2 k-points): 23 s on 16 vCPUs (AMD EPYC).", "r²SCAN single point with independent-particle optics, 2 runs (11 atoms, 144 k-points): 9 s (1 k-point for the optics, 31 empty bands) and 2.6 min (57 empty bands) on 4 vCPUs (AMD EPYC).", "Together these used 17 vCPU-minutes."]}}